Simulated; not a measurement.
{"formula": "MnPdBr6", "space_group": "C2/m", "property": "altermagnetism and spin splitting", "method": {"name": "r²SCAN+U+rVV10 (U = 1.7 eV on Mn)", "program": "dft", "known_error": "Its classing of a given order agreed with a second analysis for all 137 antiferromagnets in our tests, so it is as sure as the calculated order and structure."}, "notes": ["These values belong to the calculated collinear order, which may well not be the real one, and another order would have others.", "The remaining notes are on the crystal's structure and ground state.", "In our tests on five chlorides and bromides, the gap in r²SCAN with a U was up to 1.5 eV too narrow.", "r²SCAN+U+rVV10 can choose the wrong magnetic order, or give one to a crystal that really has none."], "caution": "The crystal's structure or ground state is in some doubt; see the notes after the results.", "values": {"is_altermagnet": false, "largest_spin_moment_within_a_sphere_μB": 4.44}, "structure": {"cell": {"a": 6.404, "b": 11.003, "c": 6.393, "beta": 108.81}, "sites": [["Mn", "2a", 0, 0, 0], ["Pd", "2d", 0, 0.5, 0.5], ["Br", "4i", 0.2561, 0, 0.7386], ["Br", "8j", 0.2341, 0.3406, 0.741]], "relaxed_in": "r²SCAN+U+rVV10 (U = 1.7 eV on Mn)", "starting_structure": "a calculated one from the Alexandria database"}, "ground_state": {"method": "r²SCAN+U+rVV10", "program": "dft", "energy_above_hull_meV_per_atom": 71, "magnetic_order": "antiferromagnetic"}, "notes_on_the_results": {"notes": ["In the calculated order, spins are parallel out to 6.37 Å, and opposed in half of the Mn–Mn pairs at 6.40 Å and in all at 7.45 Å. The real crystal's pattern can be another.", "It isn't an altermagnet, since a translation takes one spin's atoms to the other's, which makes the two spins' bands the same at every k-point. None of the orders that were searched is one.", "The remaining notes are on the crystal's structure and ground state.", "The crystal's relaxation moved far from the starting structure.", "Started from a learned potential's guess instead, DFT relaxes the crystal into another form, with space group P-31m and 28.59 Å³ per atom, which is 39 meV per atom lower, and which the energy above the hull doesn't count."]}}